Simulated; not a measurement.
{"material": "amorphous SiO₂/largely crystalline HfO₂ with an oxide layer of 75% Ta and 25% Sn", "family": "dipole layers between amorphous silica and largely crystalline hafnia", "design": {"dopant": "Ta", "codopant": "Sn", "share": 25}, "added_cations_1e14_per_cm2": {"Sn": 1.81, "Ta": 5.44}, "method": "Learned potentials made this structure. NEP89 quenched the two films, and PET-MAD relaxed them, and then, with every mass set to 25 u, melted the middle of the stack at 5000 K, held it at 3200 K for 4.5 ps, cooled it to 1400 K in 9 ps and then to 100 K, and relaxed it. r²SCAN at 500 eV (PAW, Γ point, dipole correction) then relaxed it for up to 12 steps, towards 0.12 eV/Å. Atoms tagged 0 stayed where the potentials put them, and those tagged 2 moved as one body. The undoped stacks' and crystalline oxides' values were calculated beforehand in the DFT code, with the same PAW files. A threshold shift is the vacuum step of a blank, which is the same stack with a layer of HfO₂, less this stack's.", "check_against_measurements": "This method missed its check: for six elements, differences between mean shifts were 0.32 V off, where 0.25 was allowed and predicting no change gives 0.44. That supports a large change's direction, and not its size. The other quantities are unchecked. No measured shift was compared for Sn.", "limits": "There is no silicon channel, gate metal or fixed charge, and the layer was put at the interface by hand. The potentials have no explicit long-range electrostatics. PET-MAD's energies favour large dipoles more than r²SCAN's do, so it probably exaggerates differences between layers. The slab's free faces can set its gap. The melt's height is fixed by an assumed volume for each oxide, which the added thickness mostly repeats.", "note": "This is one small glass. Its step scatters from glass to glass by 0.6 to 1.2 V, depending on the layer, so only the mean of many is a prediction. A state's shares are as the DFT code divides it among the atoms, and another division would give other shares.", "zero_of_the_shifts": "The blank only adds HfO₂ to HfO₂, which should shift nothing, yet its vacuum step lies 0.26 ± 0.05 V from that of the stack with no layer, for an unknown cause. So the zero of these shifts is unsure by about that much, and those from the blank were mostly more negative than the measured ones. This layer's mean shift is negative from the blank and positive from the stack with no layer, so the calculation doesn't show which way it moves a threshold.", "threshold_shift_of_all_cells_V": {"mean": -0.155, "standard_error": 0.073, "cells": 118, "mean_from_the_stack_with_no_layer": 0.145}, "r2SCAN": {"vacuum_step_hafnia_less_silica_eV": -2.714, "slab_gap_eV": 1.49, "highest_filled_state_shares": {"O": 0.95, "Si": 0.05, "Hf": 0.0, "Ta": 0.0, "Sn": 0.0}, "lowest_empty_state_shares": {"O": 0.51, "Si": 0.0, "Hf": 0.07, "Ta": 0.1, "Sn": 0.32}, "threshold_shift_V": 1.707, "largest_force_left_eV_per_angstrom": 0.045, "dopants": {"Sn": {"effective_coordination_number": 5.72, "oxygen_bond_angstrom": 2.137, "share_of_its_oxygens_on_Si": 0.0, "share_of_its_oxygens_on_Hf": 0.82}, "Ta": {"effective_coordination_number": 4.92, "oxygen_bond_angstrom": 1.928, "share_of_its_oxygens_on_Si": 0.18, "share_of_its_oxygens_on_Hf": 0.57}}, "Si_O_Si_bridges": 45, "oxygens_on_one_Si": 6, "O_O_bonds": 0}, "structure_from_the_learned_potentials": {"cell_angstrom": [10.5, 10.5, 30.0], "elements": "O Si O Si O O O O O O Si O Si O O O O Si O Si O O O Si O O Si O O O O Si Si Si O O Si O Si O O O O O O O Si Si Si O Si O Si Si O Si O O O O Si O Si Si O O O O O O Si O O Hf O O Hf Hf Hf Hf O Hf O O Hf O Hf Hf Hf Hf O Hf O O O Hf O O Hf Hf O O O O O O O O O O O Hf Hf O O O O O Hf O Hf Hf O Hf Hf O O O Hf O O O O O O O Hf O O O O O O O O Ta O O O O O Ta O Ta O O O O Ta Ta O O O O O O O Sn O Sn Ta", "tags": "011100111010010010100100011001100000111000110001110100000111101111111011211212222112122221111221122112222122121211212221211211122221121111121211111111111111111111111111111", "positions_angstrom": [[3.092, 1.121, 7.758], [0.871, 9.116, 10.544], [5.177, 6.047, 10.086], [6.546, 9.043, 11.26], [2.183, 6.984, 5.966], [3.866, 6.94, 8.007], [1.845, 2.26, 9.759], [10.114, 8.424, 9.72], [4.046, 1.459, 12.894], [9.058, 6.115, 8.676], [5.5, 0.961, 12.624], [5.565, 9.463, 7.599], [1.804, 0.98, 8.723], [0.248, 6.074, 10.755], [3.583, 2.873, 5.944], [0.832, 9.074, 6.605], [8.518, 1.204, 10.356], [8.568, 6.41, 7.165], [1.803, 10.093, 9.611], [7.041, 9.083, 8.161], [3.903, 4.361, 8.241], [9.599, 7.55, 16.922], [1.005, 6.893, 8.278], [4.42, 4.039, 6.726], [9.868, 6.897, 6.276], [5.823, 7.746, 11.93], [7.606, 1.572, 13.737], [9.535, 0.22, 5.597], [8.294, 2.97, 8.226], [10.131, 3.199, 10.471], [5.606, 10.402, 11.433], [8.001, 0.454, 6.13], [0.483, 0.132, 6.332], [3.167, 1.306, 6.153], [6.786, 10.088, 5.392], [8.024, 4.979, 6.543], [1.904, 6.138, 11.252], [5.7, 5.005, 12.279], [6.989, 4.075, 12.127], [7.524, 7.674, 7.407], [7.779, 2.079, 5.951], [0.487, 0.898, 7.778], [6.859, 8.804, 9.712], [8.025, 4.655, 13.224], [7.997, 10.326, 7.659], [5.934, 3.531, 6.933], [3.774, 6.914, 6.363], [8.682, 2.789, 9.853], [1.189, 3.063, 11.058], [1.723, 7.954, 11.283], [7.532, 3.424, 6.875], [3.416, 6.364, 12.155], [3.947, 5.738, 9.114], [5.308, 9.598, 6.002], [4.627, 8.132, 5.651], [0.841, 7.464, 6.754], [4.285, 0.281, 5.585], [6.426, 0.448, 13.874], [7.991, 9.483, 11.862], [0.034, 10.168, 11.515], [9.028, 0.216, 11.577], [4.343, 5.45, 5.899], [10.332, 6.824, 9.41], [4.949, 6.346, 11.677], [7.591, 3.737, 10.675], [8.491, 4.822, 15.846], [1.74, 4.45, 11.718], [2.572, 5.763, 9.843], [8.919, 1.129, 12.951], [1.712, 0.873, 5.52], [8.012, 5.67, 14.534], [6.566, 2.431, 12.613], [3.66, 3.069, 22.602], [1.211, 8.352, 19.296], [2.516, 1.451, 20.891], [8.86, 8.316, 24.556], [5.568, 6.675, 16.532], [10.157, 3.065, 24.184], [2.246, 8.317, 23.083], [4.909, 3.065, 24.186], [6.381, 10.065, 22.794], [6.344, 1.028, 19.029], [1.513, 2.075, 12.354], [8.909, 6.564, 22.598], [9.119, 10.071, 20.487], [8.86, 1.318, 24.556], [10.157, 6.564, 24.184], [10.158, 10.064, 24.185], [7.494, 1.315, 23.08], [1.283, 4.83, 19.216], [2.544, 8.271, 20.925], [4.03, 3.04, 20.505], [5.077, 4.857, 20.75], [8.909, 10.064, 22.599], [3.611, 8.318, 24.56], [6.563, 4.836, 19.314], [10.298, 4.795, 20.754], [3.611, 4.822, 24.56], [2.245, 4.818, 23.084], [3.927, 6.519, 20.44], [2.684, 10.027, 19.026], [0.801, 4.815, 24.606], [3.611, 1.318, 24.559], [8.86, 4.817, 24.557], [1.132, 6.567, 22.795], [3.037, 3.455, 18.698], [8.911, 3.065, 22.598], [6.054, 8.314, 24.604], [0.072, 10.073, 19.0], [6.382, 3.065, 22.795], [8.256, 3.673, 18.677], [4.908, 10.064, 24.185], [1.226, 1.221, 19.364], [7.76, 8.341, 20.931], [6.053, 1.315, 24.607], [1.378, 7.014, 15.104], [1.131, 3.065, 22.797], [1.132, 10.067, 22.796], [7.495, 4.815, 23.081], [7.726, 1.408, 20.665], [2.244, 1.316, 23.085], [9.245, 6.574, 20.546], [6.112, 4.351, 17.054], [7.494, 8.316, 23.081], [4.015, 9.898, 20.526], [2.544, 4.835, 20.881], [4.988, 1.155, 20.643], [3.66, 10.066, 22.601], [4.908, 6.564, 24.184], [6.381, 6.565, 22.794], [3.66, 6.568, 22.6], [7.764, 4.71, 20.975], [4.343, 1.205, 17.355], [0.802, 8.316, 24.608], [5.585, 3.004, 19.155], [0.699, 2.266, 14.775], [9.227, 3.085, 20.473], [9.498, 1.964, 16.968], [10.253, 1.294, 20.802], [0.802, 1.314, 24.608], [6.553, 6.29, 14.871], [6.053, 4.814, 24.606], [5.286, 9.76, 18.852], [0.216, 6.593, 19.141], [4.038, 8.092, 16.419], [2.357, 6.636, 16.703], [2.442, 0.237, 15.01], [7.753, 9.905, 18.978], [6.729, 8.075, 17.299], [3.858, 5.451, 16.441], [1.585, 1.013, 17.29], [7.957, 3.196, 16.79], [1.664, 8.545, 17.188], [2.494, 1.85, 14.004], [5.155, 8.157, 20.654], [6.873, 1.751, 17.253], [0.373, 3.022, 19.089], [10.274, 8.37, 20.806], [10.202, 7.925, 15.355], [6.644, 8.252, 19.172], [3.412, 2.977, 15.183], [5.346, 6.472, 18.745], [1.316, 5.198, 17.195], [7.879, 2.471, 14.966], [7.795, 6.565, 19.153], [9.042, 6.913, 14.242], [10.092, 9.872, 15.276], [3.222, 10.03, 16.937], [2.687, 6.703, 18.811], [4.245, 3.262, 17.032], [0.234, 1.008, 16.006]]}, "structure_after_r2SCAN": {"cell_angstrom": [10.5, 10.5, 30.0], "elements": "O Si O Si O O O O O O Si O Si O O O O Si O Si O O O Si O O Si O O O O Si Si Si O O Si O Si O O O O O O O Si Si Si O Si O Si Si O Si O O O O Si O Si Si O O O O O O Si O O Hf O O Hf Hf Hf Hf O Hf O O Hf O Hf Hf Hf Hf O Hf O O O Hf O O Hf Hf O O O O O O O O O O O Hf Hf O O O O O Hf O Hf Hf O Hf Hf O O O Hf O O O O O O O Hf O O O O O O O O Ta O O O O O Ta O Ta O O O O Ta Ta O O O O O O O Sn O Sn Ta", "tags": "011100111010010010100100011001100000111000110001110100000111101111111011211212222112122221111221122112222122121211212221211211122221121111121211111111111111111111111111111", "positions_angstrom": [[3.092, 1.121, 7.758], [0.832, 9.13, 10.554], [5.167, 6.071, 10.084], [6.497, 8.953, 11.243], [2.183, 6.984, 5.966], [3.866, 6.94, 8.007], [1.821, 2.278, 9.739], [10.094, 8.437, 9.708], [3.837, 1.215, 12.933], [9.058, 6.115, 8.676], [5.297, 0.791, 12.574], [5.565, 9.463, 7.599], [1.804, 0.98, 8.723], [0.228, 6.09, 10.748], [3.583, 2.873, 5.944], [0.832, 9.074, 6.605], [8.487, 1.171, 10.342], [8.568, 6.41, 7.165], [1.774, 10.12, 9.648], [7.041, 9.083, 8.161], [3.903, 4.361, 8.241], [9.142, 7.556, 16.889], [1.005, 6.893, 8.278], [4.42, 4.039, 6.726], [9.868, 6.897, 6.276], [5.828, 7.649, 11.964], [7.379, 1.475, 13.655], [9.535, 0.22, 5.597], [8.294, 2.97, 8.226], [10.07, 3.204, 10.439], [5.465, 10.254, 11.376], [8.001, 0.454, 6.13], [0.483, 0.132, 6.332], [3.167, 1.306, 6.153], [6.786, 10.088, 5.392], [8.024, 4.979, 6.543], [1.872, 6.148, 11.241], [5.482, 4.845, 12.194], [6.79, 3.946, 12.067], [7.524, 7.674, 7.407], [7.779, 2.079, 5.951], [0.487, 0.898, 7.778], [6.852, 8.749, 9.705], [7.753, 4.555, 13.216], [7.997, 10.326, 7.659], [5.934, 3.531, 6.933], [3.774, 6.914, 6.363], [8.632, 2.756, 9.838], [1.125, 3.084, 11.006], [1.685, 7.965, 11.289], [7.532, 3.424, 6.875], [3.361, 6.38, 12.169], [3.947, 5.738, 9.114], [5.308, 9.598, 6.002], [4.627, 8.132, 5.651], [0.841, 7.464, 6.754], [4.285, 0.281, 5.585], [6.259, 0.303, 13.806], [7.912, 9.46, 11.866], [-0.039, 10.141, 11.552], [8.953, 0.188, 11.574], [4.343, 5.45, 5.899], [10.322, 6.837, 9.396], [4.886, 6.299, 11.675], [7.499, 3.645, 10.666], [8.055, 4.765, 15.837], [1.693, 4.442, 11.7], [2.575, 5.766, 9.852], [8.759, 1.113, 12.947], [1.712, 0.873, 5.52], [7.605, 5.591, 14.495], [6.337, 2.288, 12.512], [3.084, 2.927, 22.498], [0.637, 8.21, 19.194], [1.956, 1.326, 20.801], [8.285, 8.173, 24.452], [5.075, 6.547, 16.398], [9.582, 2.922, 24.08], [1.67, 8.174, 22.979], [4.334, 2.922, 24.082], [5.805, 9.922, 22.69], [5.75, 0.86, 18.835], [1.362, 2.052, 12.296], [8.334, 6.422, 22.494], [8.538, 9.949, 20.37], [8.285, 1.175, 24.452], [9.582, 6.422, 24.08], [9.583, 9.921, 24.081], [6.919, 1.172, 22.976], [0.737, 4.681, 19.106], [1.975, 8.128, 20.828], [3.472, 2.898, 20.403], [4.532, 4.697, 20.635], [8.334, 9.921, 22.495], [3.036, 8.175, 24.456], [6.034, 4.71, 19.209], [9.757, 4.651, 20.665], [3.035, 4.679, 24.456], [1.669, 4.676, 22.98], [3.377, 6.368, 20.342], [2.127, 9.882, 18.955], [0.226, 4.673, 24.502], [3.035, 1.176, 24.455], [8.285, 4.674, 24.453], [0.557, 6.424, 22.691], [2.513, 3.331, 18.589], [8.336, 2.923, 22.494], [5.478, 8.172, 24.5], [-0.496, 9.936, 18.904], [5.807, 2.922, 22.691], [7.747, 3.536, 18.607], [4.333, 9.922, 24.081], [0.664, 1.068, 19.28], [7.19, 8.202, 20.816], [5.478, 1.172, 24.503], [0.888, 6.895, 15.027], [0.556, 2.923, 22.693], [0.556, 9.924, 22.692], [6.92, 4.672, 22.977], [7.162, 1.27, 20.543], [1.669, 1.174, 22.981], [8.704, 6.422, 20.45], [5.66, 4.302, 16.983], [6.919, 8.173, 22.977], [3.464, 9.741, 20.439], [1.995, 4.692, 20.778], [4.432, 1.011, 20.482], [3.084, 9.924, 22.497], [4.333, 6.422, 24.08], [5.806, 6.422, 22.69], [3.085, 6.425, 22.496], [7.213, 4.567, 20.88], [3.89, 1.028, 17.354], [0.227, 8.173, 24.504], [5.006, 2.875, 18.983], [0.467, 2.247, 14.703], [8.684, 2.938, 20.385], [9.104, 1.914, 16.831], [9.697, 1.143, 20.724], [0.227, 1.172, 24.504], [6.102, 6.144, 14.762], [5.478, 4.671, 24.502], [4.704, 9.561, 18.736], [-0.329, 6.442, 19.054], [3.539, 7.971, 16.34], [1.856, 6.489, 16.616], [2.039, 0.139, 14.974], [7.166, 9.773, 18.865], [6.23, 7.912, 17.208], [3.367, 5.334, 16.38], [1.122, 0.882, 17.23], [7.545, 3.098, 16.696], [1.165, 8.427, 17.086], [2.254, 1.747, 13.946], [4.598, 8.007, 20.591], [6.38, 1.686, 17.124], [-0.158, 2.872, 19.013], [9.703, 8.236, 20.7], [9.762, 7.892, 15.318], [6.08, 8.092, 19.078], [3.197, 2.829, 15.156], [4.805, 6.353, 18.671], [0.785, 5.068, 17.096], [7.506, 2.419, 14.878], [7.263, 6.412, 19.057], [8.586, 6.873, 14.232], [9.697, 9.84, 15.15], [2.73, 9.875, 16.876], [2.145, 6.578, 18.717], [3.871, 3.111, 17.027], [-0.134, 0.972, 15.855]]}, "run_times": ["melt and quench of 2 cells with the learned potential PET-MAD, 64 runs (171 atoms): 2,475 to 5,397 s each on 4 vCPUs (AMD EPYC, Intel Xeon).", "r²SCAN relaxation, 128 runs (171 atoms): 139 to 2,448 s each on 16 vCPUs (AMD EPYC, Intel Xeon).", "HSE06 single point, 4 runs (171 atoms): 484 to 1,053 s each on 16 vCPUs (AMD EPYC, Intel Xeon)."]}